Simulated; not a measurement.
{"formula": "In2Se3", "space_group": "P6_1", "property": "piezoelectric response", "method": {"name": "r²SCAN+rVV10, from the Berry phases and stresses of strained cells, the Born charges and the vibrations at Γ, at 0 K, with the response to a field in r²SCAN", "program": "dft", "known_error": "In our tests of r²SCAN on three crystals like wurtzite, d₃₃ was 2 to 20% from the measured one, and a soft crystal's coefficients, or those whose electrons' and atoms' parts largely cancel, can be much further off."}, "notes": ["The coefficients are the independent ones of one domain, in Voigt's notation, with x along a and y in the plane of a and b. e is for a held strain, and d for a free crystal.", "The remaining notes are on the crystal's structure and ground state.", "The gap in r²SCAN+rVV10 is typically 20 to 30% too narrow, by our tests."], "values": {"largest_longitudinal_e_C_per_m2": 0.23, "largest_longitudinal_d_pC_per_N": 6.3, "largest_shear_d_pC_per_N": 6.2, "size_of_hydrostatic_d_pC_per_N": 4.5, "largest_longitudinal_g_mV_m_per_N": 37.6, "largest_thickness_coupling_k2_percent": 0.8, "largest_shear_thickness_coupling_k2_percent": 0.4, "largest_clamped_film_e31f_C_per_m2": 0.13, "largest_harvesting_figure_GPa": 0.1, "e_C_per_m2": {"e14": -0.02, "e15": 0.04, "e31": -0.04, "e33": -0.23}, "d_pC_per_N": {"d14": -1.6, "d15": 3.0, "d31": 0.9, "d33": -6.3}, "elastic_constants_GPa": {"C11": 48.6, "C12": 23.1, "C13": 16.8, "C33": 41.4, "C44": 14.4}}, "structure": {"cell": {"a": 7.189, "c": 19.353}, "sites": [["In", "6a", 0.0091, 0.3099, 0], ["In", "6a", 0.0175, 0.6713, 0.139], ["Se", "6a", 0.0317, 0.6651, 0.3516], ["Se", "6a", 0.0415, 0.6937, 0.003], ["Se", "6a", 0.0755, 0.3454, 0.1461]], "relaxed_in": "r²SCAN+rVV10", "starting_structure": "a measured one from the Crystallography Open Database"}, "ground_state": {"method": "r²SCAN+rVV10", "program": "dft", "energy_above_hull_meV_per_atom": 0, "magnetic_order": "none"}, "notes_on_the_results": {"notes": ["The longitudinal e is largest in size along c, at −0.23 C/m². Of that, +0.32 comes from the electrons with the atoms held, and −0.55 from the atoms' shifts, to which the vibration at 84 cm⁻¹ (77% Se and 23% In, by kinetic energy) gives −0.50.", "A plate's most nearly longitudinal thickness vibration has a coupling k² of up to 0.8%, with the plate's normal along c. Along it, the static permittivity with the cell held is 18.9, and the stiffness against stretching is 41 GPa. A shear thickness vibration's k² is up to 0.4%, with the normal along any direction 33° from c.", "In a film that its substrate holds in the plane, the transverse coefficient e₃₁,f, which is the charge on its faces for a stretch in the plane, is up to 0.13 C/m² in size, with the film's normal along any direction 56° from c. The harvesting figure e₃₁,f²/ε is up to 0.1 GPa, with the normal along any direction 59° from c, where the film's relative permittivity is 11.9.", "In size, the largest longitudinal d is 6.3 pC/N, along c. The largest voltage coefficient g of a plate with electrodes on its faces, which is d over the free crystal's permittivity, both along its normal, is 37.6 mV m/N, along c. The largest shear coefficient of any cut is 6.2 pC/N in size, with the field along any direction 32° from c, and the shear in a plane that contains the field. The hydrostatic coefficient, which is the polarisation that an equal pressure on all sides gives, is 4.5 pC/N in size. For a field along the polar axis, in whichever sense gives the larger result, the least of the three principal strain coefficients is −0.9 pC/N."]}, "run_times": {"this_property": ["r²SCAN+rVV10 finite-difference Γ-point phonons with their ground state (30 atoms, 32 k-points): 22 min on 16 vCPUs (AMD EPYC).", "r²SCAN DFPT permittivity and Born charges with their ground state (30 atoms, 32 k-points, 72-point k-mesh for the field's response in a reduced basis): 6.0 min on 32 vCPUs (AMD EPYC).", "r²SCAN+rVV10 single point with Berry-phase polarisation, 5 runs (30 atoms, 50 k-points): 1.9 to 9.4 min each on 16 vCPUs (AMD EPYC), summing to 21 min.", "Together these used 15 vCPU-hours."]}}